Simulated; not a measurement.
{"material": "amorphous Nb₀.₇Si₀.₃O₂.₃₅ on 4H-SiC", "family": "amorphous insulators on GaN and silicon carbide", "design": {"channel": "4H-SiC", "host": "Nb", "guest": "Si", "share": 0.3, "nitrogen": 0}, "what": "one cell of amorphous Nb₀.₇Si₀.₃O₂.₃₅", "formula": "Nb22O73Si9", "method": "Quenched from the melt with the learned potential PET-MAD, which also gave the vibrations, and relaxed with its cell in r²SCAN (our DFT code). The gap with vibrations is from one snapshot, so its difference from the gap at rest is noisy. A gap is at Γ. It passes over one filled level for every 20 anions, and up to as many empty ones that are spread over fewer than ten atoms. Our DFT code is version 0.2.0, and VASP is version 6.6.1, in our patched build r10. PET-MAD gives forces in two ways, as the gradient of its energy and by a quicker direct prediction, which needn't agree with it. This cell was quenched with the gradient, and the glasses in the method's own check against measurements with the direct forces. The optical permittivity is from r²SCAN in VASP.", "check_against_measurements": {"summary": "Barriers for holes were compared with 18 photoemission values from three groups, mostly of simple oxides on GaN. A change of insulator within one group's values was 0.63 eV off, against 1.03 eV for predicting no change, but among the metal oxides alone it was hardly better than predicting no change. Barriers for electrons failed the same check (1.6 eV off, no better than no change), and oxynitrides, the interface's own dipole and the other properties are unchecked.", "properties": {"barrier for holes": {"bar": "missed, with an error in a change of 0.63 eV, where 0.5 was allowed and predicting no change gives 1.03", "least_change_taken_as_resolved": "0.65 eV"}}, "failed": {"barrier for electrons": "an error in a change of 1.63 eV, against a bar of 0.50 and 1.60 for predicting no change"}}, "known_limit": "Against 12 measured cases on GaN and SiC, ten of this method's conduction edges were within about 0.8 eV, as often high as low. MgO's was about 3 eV too low, and that of an oxide of Al and Ti 1.5 eV too high. So a change in the barrier for electrons between insulators was no better than predicting none.", "caveats": ["By our own rule, a cell is partly crystallised if its cations' strongest Bragg peak is over half a perfect crystal's. Glassy ones have 0.15 to 0.4 of it, and some lie between.", "The hybrid's gaps of these glasses can miss those of real films by about 2 eV either way. Silica's is 9.9 eV against a measured 8.9 (Afanas'ev and Stesmans, 2000), and MgO's barriers on GaN are 2.3 eV for holes and 0.1 for electrons, against a measured 1.2 and 2.8 (Supardan and colleagues, 2019)."], "quench_ps": 14.1, "partly_crystallised": false, "density_g_cm3": 3.219, "optical_permittivity_zz": 3.21, "gap_ev": {"r2scan": 3.761, "hse06": 4.823, "dielectric_dependent_pbe0": 6.162, "dielectric_dependent_pbe0_with_vibrations": 5.685}, "cations": {"Nb": {"anions_around": 5.091, "median_bond_angstrom": 1.927}, "Si": {"anions_around": 4.0, "median_bond_angstrom": 1.625}}, "largest_force_left_ev_angstrom": 0.046, "structure_from_learned_potential": {"lattice_angstrom": [[12.142, 0.0, 0.0], [0.0, 12.142, 0.0], [0.0, 0.0, 12.142]], "sites_fractional": [["O", 0.4849, 0.4566, 0.0725], ["O", 0.0607, 0.3436, 0.4259], ["O", 0.2161, 0.0183, 0.3549], ["O", 0.1509, 0.0516, 0.8209], ["O", 0.3392, 0.843, 0.376], ["O", 0.832, 0.9237, 0.4563], ["O", 0.4363, 0.8767, 0.1806], ["O", 0.537, 0.2495, 0.4106], ["Nb", 0.8337, 0.7134, 0.9619], ["O", 0.4485, 0.3537, 0.7187], ["Nb", 0.5598, 0.2912, 0.0551], ["O", 0.8928, 0.7047, 0.7957], ["O", 0.7842, 0.4107, 0.3687], ["Si", 0.7039, 0.9489, 0.9702], ["O", 0.3817, 0.5376, 0.8336], ["O", 0.0192, 0.0647, 0.1351], ["Nb", 0.2128, 0.4046, 0.379], ["O", 0.3659, 0.4157, 0.3435], ["O", 0.2242, 0.1137, 0.6297], ["O", 0.9185, 0.2705, 0.6022], ["Nb", 0.9654, 0.2364, 0.4652], ["Nb", 0.469, 0.7692, 0.3178], ["Nb", 0.0306, 0.7281, 0.7494], ["O", 0.055, 0.6373, 0.6229], ["O", 0.16, 0.7367, 0.4185], ["O", 0.4566, 0.2802, 0.1798], ["Nb", 0.4385, 0.5651, 0.9815], ["O", 0.1021, 0.2516, 0.7519], ["O", 0.5845, 0.9303, 0.0232], ["O", 0.7629, 0.716, 0.101], ["Nb", 0.9448, 0.2365, 0.7703], ["O", 0.596, 0.1481, 0.0711], ["O", 0.389, 0.0762, 0.4873], ["O", 0.2538, 0.2553, 0.4299], ["O", 0.6415, 0.0831, 0.5512], ["O", 0.692, 0.5732, 0.4931], ["Nb", 0.3449, 0.7811, 0.0837], ["O", 0.8615, 0.2115, 0.3487], ["O", 0.7937, 0.5665, 0.9297], ["Nb", 0.7462, 0.4356, 0.8634], ["O", 0.0961, 0.4838, 0.9555], ["O", 0.5244, 0.067, 0.2805], ["O", 0.143, 0.4281, 0.2445], ["Si", 0.0248, 0.4968, 0.2311], ["Nb", 0.6986, 0.9179, 0.5358], ["Nb", 0.1178, 0.6133, 0.0036], ["Nb", 0.5063, 0.3549, 0.3043], ["O", 0.8781, 0.3824, 0.8096], ["O", 0.0649, 0.1206, 0.4762], ["O", 0.9268, 0.4157, 0.1929], ["Si", 0.0286, 0.9971, 0.8049], ["O", 0.6589, 0.3285, 0.2004], ["Nb", 0.5094, 0.4949, 0.7509], ["Si", 0.7094, 0.5183, 0.3717], ["O", 0.7289, 0.9547, 0.6814], ["O", 0.2799, 0.6256, 0.0326], ["O", 0.5232, 0.1527, 0.7467], ["O", 0.6905, 0.3461, 0.9741], ["O", 0.4014, 0.6707, 0.2373], ["O", 0.9566, 0.0819, 0.7292], ["O", 0.1302, 0.6848, 0.8518], ["O", 0.7686, 0.2043, 0.7409], ["Si", 0.7418, 0.729, 0.2323], ["Nb", 0.4991, 0.0199, 0.1243], ["O", 0.9429, 0.1982, 0.9167], ["O", 0.2114, 0.8174, 0.1828], ["O", 0.7919, 0.9912, 0.0612], ["O", 0.4775, 0.2806, 0.9205], ["O", 0.9399, 0.7379, 0.4581], ["Nb", 0.9189, 0.0851, 0.0387], ["O", 0.6882, 0.0428, 0.8743], ["O", 0.5073, 0.6886, 0.4486], ["O", 0.0311, 0.8928, 0.3439], ["O", 0.5838, 0.4859, 0.3333], ["O", 0.0571, 0.5956, 0.1505], ["O", 0.9782, 0.717, 0.9983], ["O", 0.8435, 0.2137, 0.1223], ["Si", 0.1983, 0.1565, 0.7547], ["O", 0.7529, 0.8382, 0.9124], ["O", 0.6221, 0.7754, 0.264], ["Nb", 0.8141, 0.3105, 0.2342], ["O", 0.8395, 0.8095, 0.2758], ["Si", 0.9131, 0.8445, 0.3798], ["O", 0.3052, 0.8558, 0.972], ["O", 0.3134, 0.2016, 0.8023], ["O", 0.0441, 0.8818, 0.7349], ["O", 0.5329, 0.602, 0.6416], ["O", 0.9991, 0.5499, 0.3522], ["Nb", 0.6706, 0.097, 0.7313], ["Nb", 0.1916, 0.8659, 0.3233], ["Si", 0.5991, 0.6573, 0.5382], ["Nb", 0.527, 0.0853, 0.4319], ["O", 0.7593, 0.6089, 0.2877], ["Nb", 0.227, 0.1158, 0.4752], ["O", 0.97, 0.9798, 0.9212], ["O", 0.5757, 0.5364, 0.889], ["O", 0.5737, 0.9271, 0.4391], ["O", 0.6597, 0.4317, 0.7365], ["O", 0.4788, 0.7039, 0.0238], ["Nb", 0.0605, 0.6372, 0.4663], ["O", 0.3813, 0.0709, 0.0681], ["Si", 0.4387, 0.2439, 0.7973], ["O", 0.6647, 0.7701, 0.5721], ["O", 0.1889, 0.5207, 0.4688]]}, "structure_after_r2scan": {"lattice_angstrom": [[11.728, 0.25, -0.138], [0.25, 12.605, -0.114], [-0.138, -0.114, 12.098]], "sites_fractional": [["O", 0.4779, 0.4585, 0.0679], ["O", 0.0792, 0.3895, 0.4715], ["O", 0.1842, 0.0248, 0.3541], ["O", 0.1581, 0.0444, 0.8105], ["O", 0.3361, 0.8632, 0.37], ["O", 0.8129, 0.8952, 0.4522], ["O", 0.4394, 0.8792, 0.1736], ["O", 0.5525, 0.2281, 0.4139], ["Nb", 0.8254, 0.7038, 0.9586], ["O", 0.4341, 0.3529, 0.7151], ["Nb", 0.549, 0.2967, 0.0583], ["O", 0.8979, 0.7125, 0.7971], ["O", 0.844, 0.4451, 0.4405], ["Si", 0.7033, 0.9476, 0.9668], ["O", 0.3713, 0.539, 0.8297], ["O", 0.0383, 0.0409, 0.1221], ["Nb", 0.2317, 0.4087, 0.3965], ["O", 0.393, 0.4119, 0.371], ["O", 0.2032, 0.1087, 0.6164], ["O", 0.9133, 0.2959, 0.6153], ["Nb", 0.9447, 0.3201, 0.4751], ["Nb", 0.468, 0.777, 0.3194], ["Nb", 0.0355, 0.7378, 0.7428], ["O", 0.081, 0.6448, 0.6242], ["O", 0.1696, 0.7471, 0.4141], ["O", 0.4579, 0.2958, 0.1905], ["Nb", 0.4343, 0.5676, 0.9794], ["O", 0.0981, 0.2437, 0.7555], ["O", 0.5767, 0.944, 0.0121], ["O", 0.7575, 0.6856, 0.0997], ["Nb", 0.939, 0.2277, 0.7732], ["O", 0.578, 0.155, 0.0716], ["O", 0.3725, 0.0813, 0.4742], ["O", 0.2561, 0.2613, 0.4328], ["O", 0.6246, 0.0617, 0.5592], ["O", 0.6997, 0.6002, 0.506], ["Nb", 0.3449, 0.7859, 0.081], ["O", 0.8552, 0.2503, 0.3479], ["O", 0.7931, 0.565, 0.9091], ["Nb", 0.7349, 0.4325, 0.8692], ["O", 0.0965, 0.5055, 0.9084], ["O", 0.5082, 0.0662, 0.273], ["O", 0.1583, 0.4147, 0.2582], ["Si", 0.0424, 0.4904, 0.2305], ["Nb", 0.6857, 0.9048, 0.5418], ["Nb", 0.1155, 0.6153, 0.9892], ["Nb", 0.5294, 0.3426, 0.3236], ["O", 0.8694, 0.3653, 0.8296], ["O", 0.0443, 0.1861, 0.4551], ["O", 0.936, 0.4132, 0.204], ["Si", 0.0333, 0.9931, 0.7882], ["O", 0.6651, 0.3296, 0.2027], ["Nb", 0.4974, 0.489, 0.7447], ["Si", 0.7357, 0.5207, 0.405], ["O", 0.7414, 0.9498, 0.6792], ["O", 0.2793, 0.6325, 0.0275], ["O", 0.5277, 0.1586, 0.7487], ["O", 0.686, 0.3528, 0.9874], ["O", 0.3938, 0.6857, 0.237], ["O", 0.9574, 0.081, 0.7184], ["O", 0.1319, 0.7147, 0.859], ["O", 0.7676, 0.1958, 0.7316], ["Si", 0.7433, 0.7003, 0.2326], ["Nb", 0.4853, 0.025, 0.1173], ["O", 0.947, 0.1802, 0.9163], ["O", 0.2046, 0.8266, 0.1768], ["O", 0.798, 0.9834, 0.0589], ["O", 0.467, 0.2864, 0.9186], ["O", 0.9475, 0.7284, 0.4663], ["Nb", 0.9304, 0.0646, 0.0279], ["O", 0.6987, 0.0367, 0.8701], ["O", 0.4959, 0.6914, 0.4483], ["O", 0.0164, 0.8852, 0.3452], ["O", 0.6268, 0.4471, 0.3819], ["O", 0.0719, 0.5614, 0.1293], ["O", 0.9714, 0.7109, 0.0079], ["O", 0.859, 0.1972, 0.1163], ["Si", 0.1952, 0.148, 0.7454], ["O", 0.7421, 0.83, 0.9199], ["O", 0.6235, 0.7567, 0.2666], ["Nb", 0.8269, 0.3033, 0.2108], ["O", 0.8453, 0.7752, 0.2734], ["Si", 0.9078, 0.8221, 0.3821], ["O", 0.3112, 0.8569, 0.9659], ["O", 0.3131, 0.1939, 0.7897], ["O", 0.0457, 0.8839, 0.7131], ["O", 0.5216, 0.5937, 0.6382], ["O", 0.0252, 0.5653, 0.3396], ["Nb", 0.6732, 0.0898, 0.7268], ["Nb", 0.1817, 0.8755, 0.3183], ["Si", 0.5851, 0.6636, 0.5469], ["Nb", 0.5129, 0.0742, 0.4267], ["O", 0.7589, 0.5856, 0.2935], ["Nb", 0.1919, 0.1323, 0.464], ["O", 0.9756, 0.9692, 0.9042], ["O", 0.5718, 0.5308, 0.8834], ["O", 0.5615, 0.9202, 0.4309], ["O", 0.6502, 0.4165, 0.737], ["O", 0.4823, 0.6981, 0.0247], ["Nb", 0.0882, 0.6413, 0.4654], ["O", 0.3579, 0.0729, 0.0656], ["Si", 0.4346, 0.2471, 0.7932], ["O", 0.6315, 0.7763, 0.5957], ["O", 0.2237, 0.5378, 0.4704]]}, "run_times": ["r²SCAN and HSE06 on the channel's crystal in our DFT code (8 atoms): 8 s on 16 vCPUs (Intel Xeon).", "melt and quench of the insulator on the channel with PET-MAD, 10 runs (277 atoms): 745 to 1,932 s each on 16 vCPUs (AMD EPYC, Intel Xeon).", "r²SCAN relaxation of the stack in our DFT code, 10 runs (373 atoms): 228 to 494 s each on 16 vCPUs (AMD EPYC, Intel Xeon).", "melt, quench and vibrations of the glass with PET-MAD, on its energy's gradient, 6 runs (104 atoms): 2,928 to 3,468 s each on 4 vCPUs (AMD EPYC, Intel Xeon).", "r²SCAN relaxation of the glass in our DFT code, 6 runs (104 atoms): 152 to 930 s each on 16 vCPUs (AMD EPYC, Intel Xeon).", "levels of the glass in our DFT code, once with HSE06 and twice with dielectric-dependent PBE0, 6 runs (104 atoms): 268 to 694 s each on 16 vCPUs (AMD EPYC, Intel Xeon)."]}